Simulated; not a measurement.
{"formula": "YMo2SbO9", "space_group": "C2/c", "property": "point defect", "of": {"defect": "Cr on Mo's site", "site": ["Mo", "8f", 0.2464, 0.1879, 0.6957]}, "method": {"name": "HSE06 supercell at one k-point, with the atoms held where r²SCAN left them after a search in PBEsol, and corrected for its size", "program": "VASP 6.6.1, with our DFT code for the band gap and the permittivities, and pydefect 0.10.1 for the correction", "known_error": "Twelve levels of V to Ni in five semiconductors, none an oxide or halide, lay 0.2 eV too near the valence band on average and up to 0.75."}, "notes": ["VASP then ran HSE06 on six of the defect's structures and on the perfect cell, with the atoms held. Those are the states that were stable in r²SCAN or might become so, with any other spin that lay lowest in PBEsol but that neither of the two could hold, and the hybrid hasn't tested any other charge. The valence-band top is the perfect cell's highest level, moved by r²SCAN's step from its k-point to the true top, and the gap of 4.2 eV is HSE06's by our DFT code. These values leave out spin–orbit coupling, which hardly changes the ground state's gap.", "Where Cr has a partly filled d or f shell, its levels are less sure, since its structures and spins come from semilocal functionals, and a hybrid too can misplace such a shell.", "An electron that might trap itself beside it wasn't sought. This Cr has no valence electron left to give once the defect's charge is 0, so at +2 the further holes are on the host's atoms. Only the nearest neighbours are listed, so longer bonds may be left out.", "The remaining notes are on the crystal's structure and ground state.", "In a wide-gap oxide of Ti, V, Nb, Ta, Mo or W, the gap in r²SCAN is typically 0 to 15% below the measured edge of absorption, by our tests."], "caution": "Some of these results are doubtful; see the notes after them.", "structure": {"cell": {"a": 12.914, "b": 14.119, "c": 10.712, "beta": 123.86}, "sites": [["Y", "4e", 0, 0.1258, 0.25], ["Y", "4e", 0, 0.6714, 0.25], ["Mo", "8f", 0.1533, 0.1067, 0.0267], ["Mo", "8f", 0.2464, 0.1879, 0.6957], ["Sb", "8f", 0.135, 0.4822, 0.5343], ["O", "8f", 0.0182, 0.4416, 0.6011], ["O", "8f", 0.0806, 0.0147, 0.899], ["O", "8f", 0.0831, 0.2141, 0.9341], ["O", "8f", 0.1176, 0.263, 0.2729], ["O", "8f", 0.1343, 0.0883, 0.176], ["O", "8f", 0.1402, 0.1648, 0.5046], ["O", "8f", 0.1791, 0.269, 0.7549], ["O", "8f", 0.1876, 0.4085, 0.9231], ["O", "8f", 0.2133, 0.4232, 0.2013]], "relaxed_in": "r²SCAN", "starting_structure": "a calculated one from the Materials Project"}, "values": {"host_band_gap_eV": 4.23, "stable_charges": null, "transition_levels": [{"charges": "+2/0", "above_valence_band_eV": null, "below_conduction_band_eV": null}, {"charges": "0/-1", "above_valence_band_eV": 2.69, "below_conduction_band_eV": 1.54}, {"charges": "-1/-2", "above_valence_band_eV": 3.26, "below_conduction_band_eV": 0.97}]}, "ground_state": {"method": "r²SCAN", "program": "our DFT code", "energy_above_hull_meV_per_atom": 0, "magnetic_order": "none"}, "notes_on_the_results": {"notes": ["Charges from +2 to −2 were calculated, in a supercell of 52 atoms whose images lie 9.6 Å apart. There, at one mean-value k-point, away from Γ, VASP relaxed 26 defect structures with PBEsol, and then, with r²SCAN, the best at each charge that the defect held. A relaxation stops, often at its first step in the second functional, once it is predicted to gain under 4 meV more in the first or 8 meV in the second, and that gain is counted. One that runs out of steps may have up to 50 meV left. The size correction (after Kumagai and Oba) uses a static permittivity of 9.2 to 13.6 by axis. Of two sites it is on the one that is lowest at a charge of 0, by 0.08 eV in PBEsol. Its other charges were started only there, and on another site its levels may differ.", "The study in r²SCAN has these doubts. A hole traps itself beside it by 0.78 eV, and in the perfect crystal by 0.73 eV, so the defect hardly binds it, and the energy and levels at a charge of +1 aren't counted. Whether a charge more positive than 0 is stable isn't known, since that turns on an energy that this method can't give. The hybrid ran only on its structures, so a level beside a charge of +1 isn't settled here either.", "As the Fermi level rises through the gap, the defect's charge seems to go from +2 to 0, then −1, then −2. (+2/0) isn't settled, and came out 0.78 eV above the valence-band top and 3.45 eV below the conduction-band bottom. It takes more than one electron at once (negative U), and there the charge +1 lies 0.28 eV higher. (0/−1) lies 2.69 eV above the valence-band top and 1.54 eV below the conduction-band bottom. (−1/−2) lies 3.26 eV above the valence-band top and 0.97 eV below the conduction-band bottom.", "Counting from the valence-band top, the study from r²SCAN's energies, in the same gap, has (+2/+1) at 0.69 eV; (+1/0) at 0.78 eV; (0/−1) at 3.04 eV; (−1/−2) at 3.56 eV. That study's energy at a charge of +1 isn't plain r²SCAN's, whose self-interaction tends to spread a carrier. The trapped hole's energy is taken from its orbital, as calculated in the same structure without that carrier. Not all of that study's levels are settled.", "At a charge of 0, it has 4 O at 1.62 to 1.71 Å, where Mo had 4 O at 1.74 to 1.82 Å. At a charge of −1, with one unpaired electron and 91% of the atoms' spin on one Cr, it has 4 O at 1.66 to 1.77 Å, where Mo had 4 O at 1.74 to 1.82 Å. At a charge of −2, with two unpaired electrons and 95% of the atoms' spin on one Cr, it has 4 O at 1.72 to 1.82 Å, where Mo had 4 O at 1.74 to 1.82 Å. At a charge of +2, it has 4 O at 1.61 to 1.73 Å, where Mo had 4 O at 1.74 to 1.82 Å, and lies 0.3 Å off the site, and 3 O atoms have moved 0.7 to 0.9 Å off their sites.", "At a charge of −2, HSE06 leaves a force of 0.8 eV/Å, net of any in the perfect cell, on an atom, so that state might gain up to some tenths of an eV by relaxing. With self-interaction taken out, the study in r²SCAN traps a hole 0.78 eV from the valence-band top, at a charge of +1. Methods can differ by half an eV or more on such a carrier, even on one structure.", "In the study in r²SCAN, the last electron at a charge of −2 is bound hardly more deeply, if at all, than one that traps itself in the perfect crystal, which gains 0.73 eV with its self-interaction avoided. So it may belong or pass to the host, and that charge may not be stable. In such a compound of Mo, HSE06's gap may be too wide as well as too narrow, and the levels' depths err with it."]}, "run_times": {"this_property": ["Our DFT code, r²SCAN single point (52 atoms, 18 k-points): 14 s on 16 vCPUs (AMD EPYC).", "Our DFT code, HSE06 single point with band energies (52 atoms, 8 k-points, bands at 2 k-points): 4.5 min on 32 vCPUs (AMD EPYC).", "Our DFT code, r²SCAN single point with band energies (52 atoms, 3×3×3 k-mesh, bands at 4 k-points): 19 s on 16 vCPUs (AMD EPYC).", "Our DFT code, r²SCAN DFPT Γ-point phonons, permittivity and Born charges with their ground state (52 atoms, 18 k-points, further k-points of its own for the field's response): 5.3 min on 16 vCPUs (AMD EPYC).", "pydefect, finite-size charge corrections, 33 runs: 1 to 2 s each on 4 vCPUs (Intel Xeon), summing to 65 s.", "Its runs, timed or not, include those on the perfect crystal, and the semilocal search for the defect's structures."]}}